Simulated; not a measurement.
{"formula": "Gd4N2Se2S", "space_group": "C2/m", "property": "orbital make-up of the electronic states", "method": {"name": "r²SCAN, with Löwdin's projections of the states", "program": "our DFT code", "known_error": "In our tests on 61 crystals, our DFT code and VASP agreed within 0.05 eV on a centre and 1 point on a share nine times in ten, but another choice of orbitals often changes a share by 10 to 60% of itself, and typically moves a centre by 0.1 eV, or by 0.3 for an early metal's d and 0.7 for a metal's p."}, "notes": ["Our DFT code projects the states on free atoms' orbitals, made orthogonal by Löwdin's method, and our own script averages over energy, so counts and shares are approximate.", "A shell's centre is the mean energy of the middle 80% of its filled states, over all its element's atoms, and its marks are the means around their 10% and 90% points. Its count includes its share of the bonds, so a formally empty shell has one too.", "What a shell has below the lowest energy that is counted, as in the 2s bands of N, O and F, is left out, so its count can be short.", "r²SCAN puts Gd's filled 4f states about 3 eV too high, and its empty ones too low.", "Energies are from the valence-band top, and states are counted down to −12 eV. A shell may have gaps between its marks, so its centre is a mean and needn't be a level. Weight in a distant band can pull a mark far out, and the centre too.", "The shares of the highest filled and the lowest empty state are means over any states that are degenerate with them. Those within 0.3 eV can differ, since a flatter band nearby can outweigh that state.", "The rest of the states lies in shells that aren't named, such as most elements' outer s, or in no orbital, as between the atoms. Most metals' empty p shells aren't projected on, so their neighbours' counts and shares take in part of that weight.", "The d shell of Gd is wide enough to take in part of the neighbours' states, so its weight in the filled states can be too high.", "These states are calculated without spin–orbit coupling, which would split Gd 4f and Se 4p.", "The remaining notes are on the crystal's structure and ground state.", "The gap in r²SCAN is typically 20 to 30% too narrow, by our tests.", "r²SCAN can choose the wrong magnetic order, or give one to a crystal that really has none."], "structure": {"cell": {"a": 13.396, "b": 3.95, "c": 10.244, "beta": 130.36}, "sites": [["Gd", "4i", 0.2451, 0, 0.3578], ["Gd", "4i", 0.4415, 0, 0.1421], ["N", "4i", 0.3512, 0, 0.6408], ["Se", "4i", 0.1613, 0, 0.7697], ["S", "2a", 0, 0, 0]], "relaxed_in": "r²SCAN", "starting_structure": "a calculated one, made by putting other elements into a structure from the Materials Project or the Crystallography Open Database and relaxing it with the learned potential PET-OMat"}, "values": {"filled_shells": {"Gd 5d": {"electrons_per_atom": 1.7, "centre_eV": -2.29, "lower_mark_eV": -8.6, "upper_mark_eV": -0.8}, "Gd 4f": {"electrons_per_atom": 7.1, "centre_eV": -3.64, "lower_mark_eV": -4.0, "upper_mark_eV": -3.2}, "N 2p": {"electrons_per_atom": 4.0, "centre_eV": -1.21, "lower_mark_eV": -2.6, "upper_mark_eV": -0.4}, "Se 4p": {"electrons_per_atom": 4.7, "centre_eV": -1.8, "lower_mark_eV": -3.0, "upper_mark_eV": -0.6}, "S 3p": {"electrons_per_atom": 4.7, "centre_eV": -2.86, "lower_mark_eV": -3.8, "upper_mark_eV": -1.3}}, "shares_within_0.3_eV_of_the_valence_band_top_percent": {"N 2p": 52, "Se 4p": 17, "S 3p": 11, "Gd 5d": 8, "Gd 4f": 7, "the rest": 4}, "shares_within_0.3_eV_of_the_conduction_band_bottom_percent": {"Gd 5d": 76, "Se 4p": 7, "Gd 4f": 7, "N 2p": 3, "S 3p": 1, "the rest": 6}, "shares_of_the_highest_filled_state_percent": {"N 2p": 56, "S 3p": 19, "Gd 4f": 8, "Gd 5d": 7, "Se 4p": 6, "the rest": 3}, "shares_of_the_lowest_empty_state_percent": {"Gd 5d": 77, "Se 4p": 8, "Gd 4f": 6, "N 2p": 4, "the rest": 5}}, "ground_state": {"method": "r²SCAN", "program": "our DFT code", "energy_above_hull_meV_per_atom": 0, "magnetic_order": "antiferromagnetic"}, "run_times": {"this_property": ["Our DFT code, r²SCAN single point with density of states (9 atoms, 7×7×7 k-mesh, 15×15×15 k-mesh for the density of states, spin-polarised): 3.8 min on 16 vCPUs (AMD EPYC)."]}}